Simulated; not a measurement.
{"series": "β-Hydride elimination from NEt2 in Ti(NEt2)Z3, in the gas", "what_changes": "the ligand Z, which stays", "about": "These values are gathered from the members' own records, and the series may have further members that aren't given here. A pair of members is compared in the methods that have both. The methods disagree on it if two put it in opposite orders, each by more than any stated margin, and it's otherwise too close to tell if one is within that margin. Signs are counted likewise. A percentage is null where the mean size is within the margin. Agreement between methods doesn't show that they're right.", "quantities": [{"quantity": "the reaction's enthalpy at 298 K, in kJ/mol", "methods_and_checks": ["Single points, in Gaussian bases, on PBE0-D3(BJ) structures, with shared vibrational and spin–orbit terms. CCSD(T) is in a triple-zeta basis, with MP2's correction to quadruple zeta. A member may never have been made. The check that follows covers only the members that are marked as within it. On 16 measured enthalpies of reductive elimination (of H2, CH4, SiH4 or a halogen, mostly from groups 13 and 14), ωB97M-V is off by a mean of 11 kJ/mol (3.7%), and passes the marks that were set beforehand."], "members": [{"member": "TiCl3(NEt2) (Z = Cl)", "ωB97M-V": 208.1, "PBE0-D3(BJ)": 227.3, "r²SCAN-D4": 226.1, "ωB97M(2)": 228.3, "CCSD(T)": 227.5}, {"member": "Ti(NMe2)3(NEt2) (Z = NMe2, dimethylamido)", "ωB97M-V": 162.9, "PBE0-D3(BJ)": 177.1, "r²SCAN-D4": 171.2, "ωB97M(2)": 170.0, "CCSD(T)": 173.7}, {"member": "Ti(NEt2)4 (Z = NEt2, diethylamido)", "ωB97M-V": 156.6, "PBE0-D3(BJ)": 167.7, "r²SCAN-D4": 162.6, "ωB97M(2)": 160.6}, {"member": "Ti(NEt2)(OMe)3 (Z = OMe, methoxo)", "ωB97M-V": 158.5, "PBE0-D3(BJ)": 174.4, "r²SCAN-D4": 173.4, "ωB97M(2)": 167.7, "CCSD(T)": 171.8}], "agreement": {"margin": 4.0, "all methods": {"on_each_member's_sign": {"agree": 4, "disagree": 0}, "on_each_pair's_order": {"agree": 4, "disagree": 0, "too_close_to_tell": 2}}, "PBE0-D3(BJ) against ωB97M-V": {"on_each_member's_sign": {"agree": 4, "disagree": 0}, "on_each_pair's_order": {"agree": 4, "disagree": 0, "too_close_to_tell": 2}, "mean_difference": 15.1, "mean_absolute_difference_as_percent_of_the_mean_size": 8.8, "mean_absolute_difference_in_changes_between_members_as_percent_of_their_mean_size": 16.4}, "r²SCAN-D4 against ωB97M-V": {"on_each_member's_sign": {"agree": 4, "disagree": 0}, "on_each_pair's_order": {"agree": 4, "disagree": 0, "too_close_to_tell": 2}, "mean_difference": 11.8, "mean_absolute_difference_as_percent_of_the_mean_size": 6.9, "mean_absolute_difference_in_changes_between_members_as_percent_of_their_mean_size": 26.8}, "ωB97M(2) against ωB97M-V": {"on_each_member's_sign": {"agree": 4, "disagree": 0}, "on_each_pair's_order": {"agree": 4, "disagree": 0, "too_close_to_tell": 2}, "mean_difference": 10.1, "mean_absolute_difference_as_percent_of_the_mean_size": 5.9, "mean_absolute_difference_in_changes_between_members_as_percent_of_their_mean_size": 31.9}, "CCSD(T) against ωB97M-V": {"on_each_member's_sign": {"agree": 3, "disagree": 0}, "on_each_pair's_order": {"agree": 2, "disagree": 0, "too_close_to_tell": 1}, "mean_difference": 14.5, "mean_absolute_difference_as_percent_of_the_mean_size": 8.2, "mean_absolute_difference_in_changes_between_members_as_percent_of_their_mean_size": 17.3}}}, {"quantity": "the saddle point's enthalpy over the separate reactants at 298 K, in kJ/mol", "methods_and_checks": ["Single points, in Gaussian bases, on PBE0-D3(BJ) structures, with shared vibrational and spin–orbit terms. CCSD(T) is in a triple-zeta basis, with MP2's correction to quadruple zeta. A member may never have been made. The check that follows covers only the members that are marked as within it. A check on 9 measured activation energies (of β-hydride elimination from alkyls of B, Al and Ga, and of the decay of SiH4, Si2H6 and GeH4) missed its marks, as only 5 gave a saddle in PBE0. With ωB97M-V added for such saddles, 9 of the same cases give one, and ωB97M-V is off by a mean of 10 kJ/mol (6.3%), and most on Si2H6, whose saddle lies under its products. Its changes between like molecules are 83% off, and too few are clear for a verdict."], "members": [{"member": "TiCl3(NEt2) (Z = Cl)", "note": "In enthalpy the saddle lies below the separate products, so parting those takes more than this barrier.", "ωB97M-V": 189.3, "PBE0-D3(BJ)": 195.7, "r²SCAN-D4": 192.3, "ωB97M(2)": 201.5, "CCSD(T)": 198.5}, {"member": "Ti(NMe2)3(NEt2) (Z = NMe2, dimethylamido)", "ωB97M-V": 176.5, "PBE0-D3(BJ)": 186.3, "r²SCAN-D4": 178.3, "ωB97M(2)": 176.7, "CCSD(T)": 176.7}, {"member": "Ti(NEt2)4 (Z = NEt2, diethylamido)", "ωB97M-V": 178.3, "PBE0-D3(BJ)": 190.9, "r²SCAN-D4": 181.2, "ωB97M(2)": 180.3}, {"member": "Ti(NEt2)(OMe)3 (Z = OMe, methoxo)", "ωB97M-V": 167.7, "PBE0-D3(BJ)": 178.3, "r²SCAN-D4": 169.3, "ωB97M(2)": 172.5, "CCSD(T)": 173.0}], "agreement": {"margin": 4.0, "all methods": {"on_each_member's_sign": {"agree": 4, "disagree": 0}, "on_each_pair's_order": {"agree": 4, "disagree": 0, "too_close_to_tell": 2}}, "PBE0-D3(BJ) against ωB97M-V": {"on_each_member's_sign": {"agree": 4, "disagree": 0}, "on_each_pair's_order": {"agree": 5, "disagree": 0, "too_close_to_tell": 1}, "mean_difference": 9.85, "mean_absolute_difference_as_percent_of_the_mean_size": 5.5, "mean_absolute_difference_in_changes_between_members_as_percent_of_their_mean_size": 29.1}, "r²SCAN-D4 against ωB97M-V": {"on_each_member's_sign": {"agree": 4, "disagree": 0}, "on_each_pair's_order": {"agree": 5, "disagree": 0, "too_close_to_tell": 1}, "mean_difference": 2.33, "mean_absolute_difference_as_percent_of_the_mean_size": 1.3, "mean_absolute_difference_in_changes_between_members_as_percent_of_their_mean_size": 8.0}, "ωB97M(2) against ωB97M-V": {"on_each_member's_sign": {"agree": 4, "disagree": 0}, "on_each_pair's_order": {"agree": 5, "disagree": 0, "too_close_to_tell": 1}, "mean_difference": 4.8, "mean_absolute_difference_as_percent_of_the_mean_size": 2.7, "mean_absolute_difference_in_changes_between_members_as_percent_of_their_mean_size": 58.3}, "CCSD(T) against ωB97M-V": {"on_each_member's_sign": {"agree": 3, "disagree": 0}, "on_each_pair's_order": {"agree": 2, "disagree": 0, "too_close_to_tell": 1}, "mean_difference": 4.9, "mean_absolute_difference_as_percent_of_the_mean_size": 2.8, "mean_absolute_difference_in_changes_between_members_as_percent_of_their_mean_size": 41.7}}}]}